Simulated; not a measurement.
{"formula": "Cr5Ge3", "space_group": "I4/mcm", "property": "relaxed structure and formation energy", "method": {"name": "r²SCAN", "program": "dft", "known_error": "On magnetic metals in our tests, it missed measured formation enthalpies by 0.08 eV per atom and volumes by 2% on average. Its competing phases and elements may have used one too. Put on one zero, their energies agreed within 0.13 meV per atom in nine of ten, but about one magnetic run in fifty ended in another state."}, "notes": ["A learned potential took the relaxation's first steps, and DFT finished it. No distortion of lower symmetry was looked for, except any that an order of spins or orbitals brings, so the crystal may be unstable against one.", "The hull is built from a list of measured and predicted phases of these elements, in the same method. Most of those were relaxed by a learned potential and then loosely by DFT, which in a few left the potential's cell as it was.", "In our tests the cohesive energies of 22 transition metals missed by 0.4 eV per atom on average, and a compound carries its elements' errors in proportion.", "The states at the Fermi level are averaged over about 0.1 eV.", "A label such as Cr1 counts that element's sites, in the structure's order.", "r²SCAN puts the magnetic metals Cr, Fe and Co too low in energy beside many of their compounds, so one that has been made can seem unstable, most of all where that element is among its competing phases. In our tests, the formation energies of CoSb, Co₂P, Zr₂Co, HfCo₂, FeGe, FeSi and Cr₃Si lay about 0.1 to 0.2 eV per atom above measured ones, but those of Pt's alloys with Cr or Fe (CrPt₃, FePt, FePt₃ and Fe₃Pt) lay about as far below.", "r²SCAN can give a metal moments that are too large, or that the real one lacks, and can choose the wrong order.", "r²SCAN's large moments on Cr made several metals' volumes over 5% too large in our tests."], "caution": "Some of these results are doubtful; see the notes after them.", "values": {"formation_energy_eV_per_atom": -0.012, "energy_above_hull_meV_per_atom": 0, "cohesive_energy_eV_per_atom": 3.65, "band_gap_eV": 0.0, "states_at_fermi_level_per_eV_per_atom": 0.62, "unenhanced_sommerfeld_coefficient_mJ_per_K2_per_mol_of_atoms": 1.46, "density_g_per_cm3": 6.74, "volume_Å3_per_atom": 14.71, "magnetic_order": "antiferromagnetic", "kind_of_order_is_decided_in_this_method": true, "net_moment_μB_per_formula_unit": 0.0, "dimensions_of_bonding": 3, "is_polar": false, "nearest_neighbours_Å": {"Cr–Cr": 2.48, "Ge–Ge": 2.48, "Cr–Ge": 2.56}, "neighbours": {"Cr1": "10 Cr (2 at 2.48 and 8 at 2.98 Å) and 4 Ge at 2.61 Å", "Cr2": "6 Ge at 2.56 to 2.81 Å and 5 Cr (1 at 2.64, 2 at 2.89 and 2 at 2.98 Å)", "Ge1": "2 Ge at 2.48 Å and 8 Cr at 2.68 Å", "Ge2": "10 Cr at 2.56 to 2.81 Å"}, "lowest_mixture_of_other_formulas": [{"formula": "Cr", "share_of_atoms": 0.625}, {"formula": "Ge", "share_of_atoms": 0.375}], "energy_above_that_mixture_meV_per_atom": -12}, "structure": {"cell": {"a": 9.737, "c": 4.964}, "sites": [["Cr", "4b", 0, 0.5, 0.25], ["Cr", "16k", 0.0761, 0.2319, 0], ["Ge", "4a", 0, 0, 0.25], ["Ge", "8h", 0.1668, 0.6668, 0]], "relaxed_in": "r²SCAN", "before_relaxation": {"source": "a calculated one from the Materials Project", "space_group": "I4/mcm", "cell": {"a": 9.321, "c": 4.717}, "sites": [["Cr", "4b", 0, 0.5, 0.25], ["Cr", "16k", 0.0782, 0.2351, 0], ["Ge", "4a", 0, 0, 0.25], ["Ge", "8h", 0.1666, 0.6666, 0]]}}, "notes_on_the_results": {"notes": ["The formation energy is relative to antiferromagnetic bcc Cr and diamond Ge.", "Another structure of this formula, one built by analogy with a form of Mn₅Ge₃, in space group P6_3/mcm, lies 24 meV per atom above the crystal.", "The relaxed crystal is itself among the listed phases, one from the Materials Project, and the Materials Project or the COD lists a sample in its space group.", "In its magnetic order, a distortion shifts atoms by up to 0.08 Å, which is averaged out in the structure that is given."]}, "run_times": {"relaxation_and_ground_state": ["r²SCAN single point (16 atoms, 45 k-points, spin-polarised): 3.7 min on 4 vCPUs (Intel Xeon).", "r²SCAN single point, 3 runs (spin-polarised, light settings): from 3.6 min (16 atoms, 192 k-points) to 19 min (32 atoms, 90 k-points) on 16 vCPUs (AMD EPYC), summing to 26 min.", "r²SCAN relaxation, 11 runs (spin-polarised): from 13 s (16 atoms, 160 k-points, 2 steps) to 3.1 min (32 atoms, 75 k-points, 9 steps) on 16 vCPUs (AMD EPYC), summing to 13 min.", "r²SCAN single point, 6 runs (16 atoms, spin-polarised, light settings): from 18 s to 42 s (both of those: 160 k-points) on 4 vCPUs (AMD EPYC), summing to 2.7 min.", "r²SCAN single point, 80 runs (spin-polarised): from 8 s (16 atoms, 160 k-points, light settings) to 1.7 min (32 atoms, 216 k-points) on 16 vCPUs (AMD EPYC), summing to 33 min.", "r²SCAN single point, with its SCF unconverged, 2 runs (16 atoms, spin-polarised, light settings): 3.6 min (180 k-points) and 4.3 min (192 k-points) on 4 vCPUs (AMD EPYC).", "r²SCAN single point with band energies (16 atoms, 360 k-points, bands at 166 k-points, spin-polarised): 88 s on 16 vCPUs (AMD EPYC).", "Together these used 21 vCPU-hours."]}}